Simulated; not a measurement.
{"formula": "SrCaMgAs2", "space_group": "Cmc2_1", "property": "vacancy", "of": {"defect": "Sr vacancy", "charge": 0}, "method": {"name": "r²SCAN+rVV10 supercell, relaxed in a fixed cell", "program": "dft", "known_error": "In 25 pure metals the vacancy's energy was 0.3 eV from the measured one on average and up to 1.1 eV off, and five vacancies other than O's in compounds with a gap were 0.2 to 1.1 eV too low; no alloy or metallic compound was checked, and of magnetic compounds only two oxides, whose O vacancies were 0.3 and 0.9 eV too high."}, "notes": ["It is in a supercell of 60 atoms that repeats every 12.9 Å.", "In the compound the chemical potential of Sr is at most its element's, and wherever it is lower, the vacancy costs less by as much.", "This functional tends to spread holes that may really be localised, with a distortion and a deep level, and no starting structure was made to localise a single one.", "Only the neutral defect was calculated, though in a crystal with a gap a charged one may cost less.", "The remaining notes are on the crystal's structure and ground state.", "The gap in r²SCAN+rVV10 is typically 20 to 30% too narrow, by our tests."], "caution": "Some of these results are doubtful; see the notes after them.", "values": {"formation_energy_with_its_atom_put_in_its_element_eV": 4.7, "the_same_with_no_atom_moved_eV": 5.27, "element_as": "fcc Sr (space group Fm-3m, ferromagnetic in r²SCAN+rVV10, unlike the real metal; the moments lower that metal by about 8 meV per Sr atom)", "change_of_net_moment_muB": 0.0}, "structure": {"cell": {"a": 4.376, "b": 16.999, "c": 7.066}, "sites": [["Sr", "4a", 0, 0.1994, 0], ["Ca", "4a", 0, 0.0282, 0.309], ["Mg", "4a", 0, 0.404, 0.1455], ["As", "4a", 0, 0.1695, 0.5476], ["As", "4a", 0, 0.4419, 0.519]], "relaxed_in": "r²SCAN+rVV10", "starting_structure": "a calculated one, made by putting other elements into a structure from the Materials Project or the Crystallography Open Database and relaxing it with the learned potential PET-OMat"}, "ground_state": {"method": "r²SCAN+rVV10", "program": "dft", "energy_above_hull_meV_per_atom": 0, "magnetic_order": "none"}, "notes_on_the_results": {"notes": ["Relaxing moves the nearest atoms: 5 As by 0.05 to 0.25 Å outwards; 3 Mg by 0.05 to 0.15 Å inwards; 1 Ca by 0.42 Å inwards. The only distance that shortens by 0.4 Å or more, to under 3.6 Å, is As–Sr, from 3.90 to 3.45 Å.", "The crystal's gap in r²SCAN+rVV10 is 1.27 eV, and the vacancy leaves 2.0 holes in the valence band or near it. Electrons or holes crowd the band of so small a cell, and an estimate of that, 0.43 eV, has been taken off the energy. Even so, the vacancy's energy can lie 0.5 eV from a lone one's.", "A learned potential (PET-OMat) gave DFT its first guess, and found no other low minimum by pushing the atoms around this vacancy. From the undistorted crystal, DFT reached the same energy. Four further starting structures for DFT had a new bond between two of the vacancy's anions. Those gave no clearly lower form."]}, "run_times": {"this_property": ["The learned potential PET-OMat, relaxations of a supercell with a vacancy (59 atoms, 1 defect position): 30 s on 16 vCPUs (Intel Xeon).", "r²SCAN+rVV10 relaxation in a fixed cell, 7 runs (4 k-points): from 23 s (59 atoms, 4 steps) to 53 s (59 atoms, 10 steps) on 16 vCPUs, summing to 4.2 min.", "r²SCAN+rVV10 single point, 14 runs (59 atoms): from 16 s (4 k-points) to 66 s (4 k-points, spin-polarised) on 16 vCPUs, summing to 8.1 min.", "r²SCAN+rVV10 single point, 2 runs (10 atoms): 10 s (24 k-points) and 18 s (96 k-points) on 4 vCPUs (Intel Xeon).", "Together these used 3.4 vCPU-hours.", "Its runs, timed or not, include those on the perfect crystal, but not any shared ones behind its element's energy."]}}